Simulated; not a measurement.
{"formula": "Hf3N4", "space_group": "I-43d", "property": "a first look at the mean thermal expansion and, from orthorhombic up, each axis's", "method": {"name": "quasi-harmonic phonons in a learned potential, starting from the crystal as relaxed in r²SCAN", "program": "the learned potential PET-MAD", "settings": {"potential": "PET-MAD"}, "run_in": "PET-MAD", "by_quantity": ["bulk modulus: PET-MAD, Reuss's bound at 300 K, on a structure that the potential relaxed and DFT didn't", "Grüneisen parameter, linear thermal expansion: PET-MAD, quasi-harmonic to first order, on a structure that the potential relaxed and DFT didn't, at 300 K", "heat capacity: PET-MAD, quasi-harmonic to first order, at constant pressure, on a structure that the potential relaxed and DFT didn't, at 300 K", "mean linear thermal expansion: PET-MAD, quasi-harmonic to first order, on a structure that the potential relaxed and DFT didn't"], "in_general": "The potential, not DFT, relaxes the crystal, whose phonons are calculated with it pulled and pushed. Grüneisen's relation gives the expansion, at the volume of 0 K. A potential's phonons can change erratically with strain. Which axis expands most is often wrong. The potential gives the forces and stresses. Our own scripts relax the crystal and take its compliance and force constants by finite differences, phonopy interpolates those, and the scripts sum over the modes.", "caveats": ["This first-order formula was chosen here over the full quasi-harmonic one because it matched measured expansions better, and this crystal may have been among those compared."]}, "structure": {"cell": {"a": 6.708}, "sites": [["Hf", "12a", 0.375, 0, 0.25], ["N", "16c", 0.0649, 0.0649, 0.0649]], "relaxed_in": "r²SCAN", "starting_structure": "a measured one from the Crystallography Open Database"}, "values": {"mean_linear_thermal_expansion_at_300_K_by_a_learned_potential_in_10⁻⁶/K": 8.1, "mean_linear_thermal_expansion_from_300_to_1000_K_by_a_learned_potential_in_10⁻⁶/K": 8.8, "mean_Grüneisen_parameter_at_300_K_by_a_learned_potential": 1.83, "thermal_pressure_coefficient_at_300_K_by_a_learned_potential_in_MPa/K": 5.34, "Reuss_bulk_modulus_at_300_K_by_a_learned_potential_in_GPa": "213.1 (and 225.5 at 0 K without vibrations)", "heat_capacity_at_constant_pressure_at_300_K_by_a_learned_potential_in_J/(K·mol_of_atoms)": 19.4, "thermal_expansion_along_a_at_300_K_by_a_learned_potential_in_10⁻⁶/K": 8.1, "thermal_expansion_along_b_at_300_K_by_a_learned_potential_in_10⁻⁶/K": 8.1, "thermal_expansion_along_c_at_300_K_by_a_learned_potential_in_10⁻⁶/K": 8.1}, "notes_on_the_results": {"notes": ["Thermal expansion, quasi-harmonic to first order, in the learned potential PET-MAD, which learned r²SCAN. The potential itself relaxed the crystal, to 10.81 Å³ per atom, and every value here is for that structure, which DFT didn't relax. The phonons are on a dense mesh, with the crystal pulled and pushed a little. It leaves out electrons, spins, defects, melting and other changes of phase, and any anharmonicity beyond the modes' shift with strain.", "At 300 K the mean linear coefficient is 8.1 × 10⁻⁶/K. The mean coefficient is 5.4 at 100 K, 7.2 at 200 K, 8.5 at 400 K, 8.8 at 500 K, 9.0 at 700 K, 9.1 at 1000 K and 9.1 at 1300 K, and averages 8.8 from 300 to 1000 K. The modes and the stiffness are kept as at 0 K, so a real crystal's coefficient usually rises further when hot.", "At 300 K the coefficient is the mean Grüneisen parameter, 1.83, times the heat capacity, 2.92 J/(K cm³), over three times the bulk modulus, 219.8 GPa by Reuss's bound, all at the volume that zero-point motion gives at 0 K. The first two multiply to the thermal pressure coefficient, by which the pressure rises at fixed volume: 5.34 MPa/K.", "The lowest third of the modes, at 122 cm⁻¹ on average and with 98% of their kinetic energy on Hf, have a Grüneisen parameter of 3.04, and add 5.7 × 10⁻⁶/K to the mean coefficient. For the middle third (70% on N, and so perhaps on both sides of a gap in the spectrum) those are 1.12 and 1.7, and for the highest (583 cm⁻¹, 99% on N) 0.69 and 0.7.", "Zero-point motion changes the static crystal's volume by +0.43%, and warming to 300 K by a further +0.52%. That takes the bulk modulus from the static crystal's 225.5 GPa to 213.1. The heat capacity at 300 K is 19.1 J/(K·mol of atoms) at constant volume, and 19.4 at constant pressure."]}, "run_times": {"this_calculation": ["The learned potential PET-MAD, relaxation (14 atoms): 11 s on 4 vCPUs (Intel Xeon).", "The learned potential PET-MAD, relaxation, and quasi-harmonic phonons in supercells (14-atom unit cell): 2.6 min on 4 vCPUs (AMD EPYC).", "Together these used 11 vCPU-minutes."]}}